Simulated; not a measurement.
{"formula": "Zr3Co2Zn", "space_group": "P4/mmm", "property": "orbital make-up of the electronic states", "method": {"name": "r²SCAN, with Löwdin's projections of the states", "program": "our DFT code", "known_error": "In our tests on 61 crystals, our DFT code and VASP agreed within 0.05 eV on a centre and 1 point on a share nine times in ten, but another choice of orbitals often changes a share by 10 to 60% of itself, and typically moves a centre by 0.1 eV, or by 0.3 for an early metal's d and 0.7 for a metal's p."}, "notes": ["Our DFT code projects the states on free atoms' orbitals, made orthogonal by Löwdin's method, and our own script averages over energy, so counts and shares are approximate.", "A shell's centre is the mean energy of the middle 80% of its filled states, over all its element's atoms, and its marks are the means around their 10% and 90% points. Its count includes its share of the bonds, so a formally empty shell has one too.", "In our tests against measurement (in arXiv:1505.05245 and arXiv:2007.11150), r²SCAN put the d states of Zn and Cd 1.6 to 3.2 eV too high.", "Energies are from the Fermi level, and states are counted down to −12 eV, or −17 for Zr 4d and Zn 3d. A shell may have gaps between its marks, so its centre is a mean and needn't be a level. Weight in a distant band can pull a mark far out, and the centre too.", "Densities of states are of both spins, and are converged to about 5%, except beside narrow peaks and in dips. Those at the Fermi level are averaged over about 0.1 eV, so beside a steep edge they take in its tail.", "The rest of the states lies in shells that aren't named, such as most elements' outer s, or in no orbital, as between the atoms. Most metals' empty p shells aren't projected on, so their neighbours' counts and shares take in part of that weight.", "The remaining notes are on the crystal's structure and ground state.", "r²SCAN puts the magnetic metals Cr, Fe and Co too low in energy beside many of their compounds, so one that has been made can seem unstable, most of all where that element is among its competing phases.", "r²SCAN can give a metal moments that are too large, or that the real one lacks, and can choose the wrong order."], "values": {"filled_shells": {"Zr 4d": {"electrons_per_atom": 3.3, "centre_eV": -2.02, "lower_mark_eV": -4.2, "upper_mark_eV": -0.3}, "Co 3d": {"electrons_per_atom": 7.7, "centre_eV": -2.39, "lower_mark_eV": -3.7, "upper_mark_eV": -1.3}, "Zn 3d": {"electrons_per_atom": 9.9, "centre_eV": -7.17, "lower_mark_eV": -7.3, "upper_mark_eV": -7.0}}, "states_at_the_fermi_level_per_eV_per_atom": 0.43, "mean_states_per_eV_per_atom_in_ranges_from_the_fermi_level": {"−1.5 to 0 eV": 0.86, "−0.3 to 0 eV": 0.75, "0 to 0.3 eV": 0.38, "0 to 1.5 eV": 0.81}, "shares_at_the_fermi_level_percent": {"Zr 4d": 68, "Co 3d": 13, "the rest": 19}, "states_at_the_fermi_level_per_eV_per_atom_of_its_element": {"Zr 4d": 0.58, "Co 3d": 0.17, "Zn 3d": 0.009}}, "structure": {"cell": {"a": 3.229, "c": 9.872}, "sites": [["Zr", "1a", 0, 0, 0], ["Zr", "2g", 0, 0, 0.324], ["Co", "2h", 0.5, 0.5, 0.1642], ["Zn", "1d", 0.5, 0.5, 0.5]], "relaxed_in": "r²SCAN", "starting_structure": "a calculated one from the Alexandria database"}, "ground_state": {"method": "r²SCAN", "program": "our DFT code", "energy_above_hull_meV_per_atom": 10, "magnetic_order": "antiferromagnetic"}, "notes_on_the_results": {"notes": ["Within 1.5 eV of the Fermi level the density of states, per eV and atom and averaged over about 0.1 eV, is highest (2.06) at +1.40 eV. Within 1.5 eV of the Fermi level it is lowest (0.37) at +0.15 eV."]}, "run_times": {"this_property": ["Our DFT code, r²SCAN single point with density of states (12 atoms, 363 k-points, 1,600-point k-mesh for the density of states, spin-polarised): 49 s on 16 vCPUs (AMD EPYC)."]}}